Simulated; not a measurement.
{"formula": "K2PbPuTe4", "space_group": "P2/m", "property": "effective masses", "method": {"name": "r²SCAN+rVV10 without spin–orbit coupling or phonons, as the bare bands' conductivity masses, averaged over each edge's carriers at 300 K", "program": "The DFT code and BoltzTraP2 26.3.1", "known_error": "We have no test on magnets or on bands as narrow as its electrons', whose masses depend strongly on the functional, and whose real carriers often hop as small polarons."}, "notes": ["A carrier's mass is the harmonic mean over directions.", "The distance to the next band is the least at one k-point, among the states within 0.1 eV of the edge.", "The moments are held in their order, which a real crystal may have lost at 300 K. Another order, even of nearly the same energy, can halve or double a heavy mass.", "In reality an actinide's 5f bands are much changed by spin–orbit coupling and by correlation, which are left out, so the figures for any edge that is made of them are only a rough guide.", "The remaining notes are on the crystal's structure and ground state.", "A partly filled 5f shell has several states in r²SCAN, and a calculation can end in one that is up to 0.1 eV per atom above the lowest, with another gap and another ranking of the magnetic orders.", "Without spin–orbit coupling, the gap in r²SCAN+rVV10 of a compound of Pb, Bi or Po can be far wider than the real one, as it is in PbTe and Bi₂Te₃.", "r²SCAN+rVV10 can choose the wrong magnetic order, or give one to a crystal that really has none."], "caution": "The crystal's structure or ground state is in some doubt; see the notes after the results.", "values": {"electron_mass_mₑ": 21, "electron_masses_by_direction_mₑ": {"at 14° from c": 16, "along b": 19, "at 14° from the normal to the bc plane": 34}, "electron_density_of_states_mass_mₑ": 13, "effective_density_of_conduction_states_at_300_K_per_cm3": 1.2e+21, "distance_to_the_next_conduction_band_of_its_spin_eV": 0.0, "hole_mass_mₑ": 1.2, "hole_masses_by_direction_mₑ": {"at 2° from a": 0.54, "along b": 1.7, "at 2° from the normal to the ab plane": 11}, "hole_density_of_states_mass_mₑ": 2.6, "effective_density_of_valence_states_at_300_K_per_cm3": 1e+20, "distance_to_the_next_valence_band_of_its_spin_eV": 0.0}, "structure": {"cell": {"a": 7.984, "b": 4.586, "c": 8.437, "beta": 107.91}, "sites": [["K", "1a", 0, 0, 0], ["K", "1e", 0.5, 0.5, 0], ["Pb", "1f", 0, 0.5, 0.5], ["Pu", "1g", 0.5, 0, 0.5], ["Te", "2m", 0.2558, 0, 0.7148], ["Te", "2n", 0.2751, 0.5, 0.289]], "relaxed_in": "r²SCAN+rVV10", "starting_structure": "a calculated one from the Alexandria database"}, "ground_state": {"method": "r²SCAN+rVV10", "program": "dft", "energy_above_hull_meV_per_atom": 24, "magnetic_order": "antiferromagnetic"}, "notes_on_the_results": {"notes": ["The magnetic cell is twice as large as the crystal's primitive cell. That folds the bands, so the next band can be the same one, brought from another wavevector.", "The remaining notes are on the crystal's structure and ground state.", "The ground state's moments on plutonium are the spins alone, without the orbital moments that spin–orbit coupling brings. The real moments on plutonium, and their order, may be quite different, or they may vanish."]}, "run_times": {"this_property": ["r²SCAN+rVV10 single point with band energies, 7 runs (16 atoms, 64 k-points, spin-polarised): from 5.2 min (bands at 30 k-points) to 21 min (bands at 262 k-points) on 16 vCPUs, summing to 87 min.", "BoltzTraP2, band interpolation and Boltzmann transport (16 atoms, 14 bands, 731 irreducible k-points): 21 s on 4 vCPUs (AMD EPYC).", "Together these used 23 vCPU-hours."]}}